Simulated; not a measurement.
{"formula": "Fe10O11F9", "space_group": "P1", "property": "effective masses", "method": {"name": "r²SCAN+U without spin–orbit coupling or phonons, as the bare bands' conductivity masses, averaged over each edge's carriers at 300 K", "program": "The DFT code and BoltzTraP2 26.3.1", "known_error": "We have no test on magnets, whose masses depend strongly on the functional and the U."}, "notes": ["A carrier's mass is the harmonic mean over directions.", "The distance to the next band is the least at one k-point, among the states within 0.1 eV of the edge.", "The moments are held in their order, which a real crystal may have lost at 300 K. Another order, even of nearly the same energy, can halve or double a heavy mass.", "Values are capped at 50 mₑ. A heavier mass is only rough, and the interpolation's noise can make it far too light.", "These masses can depend strongly on the U, and with the same U two codes differed by a quarter in one of our tests. Real carriers in such a crystal may hop as small polarons, which are left out.", "The remaining notes are on the crystal's structure and ground state.", "In our tests on oxides, the gap in r²SCAN with a U missed measured ones by 0.5 eV on average, and was about as often too wide as too narrow.", "r²SCAN+U can choose the wrong magnetic order, or give one to a crystal that really has none."], "caution": "Some of these results are doubtful; see the notes after them.", "structure": {"cell": {"a": 4.652, "b": 4.646, "c": 15.119, "alpha": 89.7, "beta": 89.55, "gamma": 88.81}, "sites": [["Fe", "1a", 0, 0, 0], ["Fe", "1a", 0.0035, 0.9932, 0.2014], ["Fe", "1a", 0.0255, 0.9424, 0.4008], ["Fe", "1a", 0.0692, 0.9409, 0.7996], ["Fe", "1a", 0.4846, 0.4292, 0.6973], ["Fe", "1a", 0.4875, 0.4304, 0.8996], ["Fe", "1a", 0.4981, 0.4113, 0.306], ["Fe", "1a", 0.5023, 0.4094, 0.1017], ["Fe", "1a", 0.5667, 0.4777, 0.4938], ["Fe", "1a", 0.9899, 0.9932, 0.6003], ["O", "1a", 0.196, 0.1503, 0.1009], ["O", "1a", 0.1996, 0.1306, 0.3044], ["O", "1a", 0.2081, 0.1449, 0.6978], ["O", "1a", 0.208, 0.1457, 0.8997], ["O", "1a", 0.3156, 0.6507, 0.3983], ["O", "1a", 0.3335, 0.6363, 0.7988], ["O", "1a", 0.6907, 0.2558, 0.2035], ["O", "1a", 0.696, 0.2663, 0.9989], ["O", "1a", 0.7093, 0.2814, 0.5986], ["O", "1a", 0.7263, 0.2449, 0.3991], ["O", "1a", 0.8446, 0.779, 0.4978], ["F", "1a", 0.2276, 0.1686, 0.5014], ["F", "1a", 0.2949, 0.6458, 0.2005], ["F", "1a", 0.2958, 0.6547, 0.0015], ["F", "1a", 0.3163, 0.6702, 0.5978], ["F", "1a", 0.7176, 0.2354, 0.7987], ["F", "1a", 0.7971, 0.7577, 0.1004], ["F", "1a", 0.8064, 0.7446, 0.2972], ["F", "1a", 0.8169, 0.7539, 0.6999], ["F", "1a", 0.8153, 0.7511, 0.8994]], "relaxed_in": "r²SCAN+U (U = 2.5 eV on Fe)", "starting_structure": "a calculated one from the Materials Project"}, "values": {"electron_mass_mₑ": 0.83, "electron_masses_by_direction_mₑ": {"at 3° from [1−10]": 0.29, "at 3° from [110]": 9.6, "along c": "over 50"}, "electron_density_of_states_mass_mₑ": 2.7, "effective_density_of_conduction_states_at_300_K_per_cm3": 1.1e+20, "distance_to_the_next_conduction_band_of_its_spin_eV": 1.53, "hole_mass_mₑ": 1.1, "hole_masses_by_direction_mₑ": {"at 11° from [1−10]": 0.41, "at 11° from [110]": 5.4, "along c": "over 50"}, "hole_density_of_states_mass_mₑ": 2.4, "effective_density_of_valence_states_at_300_K_per_cm3": 9.3e+19, "distance_to_the_next_valence_band_of_its_spin_eV": 0.13}, "ground_state": {"method": "r²SCAN+U", "program": "dft", "energy_above_hull_meV_per_atom": 38, "magnetic_order": "antiferromagnetic"}, "notes_on_the_results": {"notes": ["Electrons: 0.29 mₑ at 3° from [1−10], 9.63 at 3° from [110] and over 100000 along c, with a harmonic mean of 0.83. Their density-of-states mass, with all bands and valleys, is 2.75 mₑ. At the edge's own wavevector, the next band of its spin lies 1.66 eV higher. Among the states within 0.1 eV of the edge, that vertical distance falls to about 1.53 eV.", "Holes: 0.41 mₑ at 11° from [1−10], 5.38 at 11° from [110] and over 26000 along c, with a harmonic mean of 1.13. Their density-of-states mass, with all bands and valleys, is 2.40 mₑ. At the edge's own wavevector, the next band of its spin lies 0.26 eV lower. Among the states within 0.1 eV of the edge, that vertical distance falls to about 0.13 eV.", "The gap of these bands, 0.29 eV, is well under HSE06's, 1.01, but HSE06 can overstate the gaps of such compounds, so either may be the nearer.", "The real crystal may be a metal, without these band edges.", "The magnetic cell is twice as large as the crystal's primitive cell. That folds the bands, so the next band can be the same one, brought from another wavevector."]}, "run_times": {"this_property": ["r²SCAN+U single point with band energies, 12 runs (60 atoms, 56 k-points, spin-polarised): from 45 s (bands at 2 k-points) to 13 min (bands at 160 k-points) on 16 vCPUs, summing to 65 min.", "BoltzTraP2, band interpolation and Boltzmann transport (60 atoms, 14 bands, 780 irreducible k-points): 39 s on 4 vCPUs (AMD EPYC).", "Together these used 17 vCPU-hours."]}}